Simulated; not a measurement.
{"formula": "Li2WO4", "space_group": "R-3", "property": "relaxed structure and ground state", "method": {"name": "MS2", "program": "VASP 6.6.1", "in_general": "The crystal is relaxed with density functional theory in VASP, a plane-wave PAW code, using MS2, a meta-GGA functional, with spin. DFT starts from a learned potential's guess (PET-MAD or PET-OMat) where that lies near the starting structure, and from the starting structure too where the guess goes far. A few collinear magnetic orders are tried wherever a moment survives, and the relaxation keeps the starting symmetry unless such an order lowers it. All this is at 0 K, for perfectly ordered crystals, without zero-point energy, spin–orbit coupling, a Hubbard U or long-range dispersion forces. VASP gives the energies, forces and stresses, and our own optimiser moves the atoms and the cell, with the stress corrected for the finite cutoff. In our tests, runs on one structure settled in states up to 0.17 eV per atom apart, and volumes were up to 8% too small."}, "values": {"volume_Å3_per_atom": 13.46, "density_g_per_cm3": 4.61, "formation_energy_eV_per_atom": -2.271, "band_gap_eV": 5.44, "least_direct_gap_eV": 5.49, "magnetic_order": "none"}, "structure": {"cell": {"a": 14.326, "c": 9.541}, "sites": [["Li", "18f", 0.019, 0.2113, 0.4137], ["Li", "18f", 0.0235, 0.2146, 0.0851], ["W", "18f", 0.0198, 0.2153, 0.7495], ["O", "18f", 0.0009, 0.3289, 0.7479], ["O", "18f", 0.0907, 0.2158, 0.904], ["O", "18f", 0.088, 0.2136, 0.5941], ["O", "18f", 0.0977, 0.208, 0.2495]], "relaxed_in": "MS2", "starting_structure": "a measured one from the Crystallography Open Database", "before_relaxation": {"space_group": "R-3", "cell": {"a": 14.361, "c": 9.602}, "sites": [["Li", "18f", 0.014, 0.205, 0.409], ["Li", "18f", 0.027, 0.214, 0.089], ["W", "18f", 0.0204, 0.2157, 0.7493], ["O", "18f", 0.001, 0.3285, 0.7498], ["O", "18f", 0.0909, 0.2147, 0.9007], ["O", "18f", 0.097, 0.2205, 0.5972], ["O", "18f", 0.0995, 0.2112, 0.25]]}}, "measured": ["Measured at an unlisted temperature: a = 14.361 Å and c = 9.602 Å (Zachariasen and Plettinger, Acta Crystallographica 14, 229, 1961; COD 2310515). The relaxed volume is 1.1% smaller. In the measured cell, the relaxed fractional coordinates put every atom within 0.13 Å of its measured place."], "notes_on_the_results": {"notes": ["Relaxed Li₂WO₄: space group R-3, 42 atoms in the primitive cell, 13.46 Å³ per atom, 4.61 g/cm³", "Neighbours: Li1 and Li2 have 4 O at 1.92 to 1.98 Å [LiO₄ tetrahedron, angles 100 to 116°]. W has 4 O (3 at 1.78 and 1 at 1.79 Å) [WO₄ tetrahedron]. O1, O2, O3 and O4 have 1 W at 1.78 to 1.79 Å and 2 Li at 1.92 to 1.98 Å. The shortest Li–Li distance is 3.14 Å and Li–W 3.20 Å.", "Formation energy: −2.271 eV per atom, from bcc Li (space group Im-3m), bcc W (space group Im-3m) and O₂ molecules.", "Magnetism: no moments survive from a start with parallel spins.", "Band gap (MS2): 5.44 eV, indirect, from Γ to a point near the zone-boundary point k = (1, 0, 0). The least direct gap is 5.49 eV, at a point near k = (0.02, 0.87, 0.01). Here k is in the reciprocal axes of the conventional cell."]}, "run_times": {"this_calculation": ["The learned potential PET-MAD, first guess at the structure, which DFT may not use (42 atoms): 15 s on 4 vCPUs (AMD EPYC).", "VASP, MS2 single point, 2 runs (42 atoms): 8.6 min (2×2×2 k-mesh, spin-polarised, light settings) and 9.3 min (54 k-points) on 16 vCPUs (AMD EPYC).", "The learned potential PET-OMat, finite-difference Hessian to precondition DFT's relaxation (42 atoms): 13 s on 4 vCPUs (Intel Xeon).", "VASP, MS2 relaxation (42 atoms, 2×2×2 k-mesh, 6 steps): 38 min on 16 vCPUs (AMD EPYC).", "VASP, MS2 single point with band energies (42 atoms, 3×3×3 k-mesh, bands at 90 k-points): 59 min on 16 vCPUs (AMD EPYC).", "Together these used 31 vCPU-hours."]}}